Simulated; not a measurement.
{"formula": "Ba2Ti3Ir4O18", "space_group": "P2_1/c", "property": "relaxed structure and formation energy", "method": {"name": "r²SCAN", "program": "Our DFT code, and our DFT code for spin–orbit coupling, in r²SCAN's locally collinear form", "known_error": "On oxides and halides in our tests, it missed measured formation enthalpies by 0.07 eV per atom and volumes by 1% on average. Its competing phases and elements may have used any of our builds. Put on one zero, their energies agreed within 0.13 meV per atom in nine of ten, but about one magnetic run in fifty ended in another state."}, "notes": ["A learned potential took the relaxation's first steps, and DFT finished it. No distortion of lower symmetry was looked for, except any that an order of spins or orbitals brings, so the crystal may be unstable against one.", "The values with spin–orbit coupling rest on a further run, with no atom moved and the spins started along c. All the others leave it out. In our tests on six compounds, our DFT code and VASP differed by 0.01 eV per atom on average in the coupling's effect on the formation energy.", "The hull is built from a list of measured and predicted phases of these elements, in the same method. Most of those were relaxed by a learned potential and then loosely by DFT, which in a few left the potential's cell as it was.", "In our tests the cohesive energies of 22 transition metals missed by 0.4 eV per atom on average, and a compound carries its elements' errors in proportion.", "A label such as Ti1 counts that element's sites, in the structure's order.", "Our list of phases has no other structure of this formula, so none was compared.", "Its gap is called direct or indirect in the zone of the magnetic cell, which is twice as large as the crystal's primitive cell and folds its bands.", "The magnetic orders were compared without spin–orbit coupling, which is strong on Ir, and can change which is lowest.", "r²SCAN can choose the wrong magnetic order, or give one to a crystal that really has none."], "caution": "Some of these results are doubtful; see the notes after them.", "structure": {"cell": {"a": 9.812, "b": 10.056, "c": 7.076, "beta": 110.68}, "sites": [["Ba", "4e", 0.196, 0.09, 0.6325], ["Ti", "2a", 0, 0, 0], ["Ti", "4e", 0.3862, 0.0115, 0.2662], ["Ir", "4e", 0.1146, 0.7491, 0.7308], ["Ir", "4e", 0.492, 0.7456, 0.4964], ["O", "4e", 0.0221, 0.5881, 0.2667], ["O", "4e", 0.0671, 0.165, 0.9136], ["O", "4e", 0.1054, 0.6652, 0.9771], ["O", "4e", 0.1944, 0.5682, 0.6687], ["O", "4e", 0.3029, 0.6915, 0.3602], ["O", "4e", 0.3236, 0.1736, 0.3604], ["O", "4e", 0.4025, 0.0879, 0.0441], ["O", "4e", 0.4177, 0.5782, 0.0506], ["O", "4e", 0.495, 0.6583, 0.7505]], "relaxed_in": "r²SCAN", "before_relaxation": {"source": "a guess, made by putting other elements into another crystal's structure, and relaxing or resizing it with learned potentials", "space_group": "P2_1/c", "cell": {"a": 9.865, "b": 10.072, "c": 7.085, "beta": 110.4}, "sites": [["Ba", "4e", 0.1972, 0.0912, 0.6317], ["Ti", "2a", 0, 0, 0], ["Ti", "4e", 0.3837, 0.0105, 0.268], ["Ir", "4e", 0.1186, 0.7496, 0.737], ["Ir", "4e", 0.49, 0.7433, 0.4928], ["O", "4e", 0.0263, 0.5899, 0.2734], ["O", "4e", 0.0616, 0.1643, 0.9076], ["O", "4e", 0.1069, 0.6663, 0.9805], ["O", "4e", 0.1945, 0.5658, 0.6751], ["O", "4e", 0.3032, 0.6879, 0.363], ["O", "4e", 0.3271, 0.1736, 0.363], ["O", "4e", 0.4062, 0.0874, 0.0474], ["O", "4e", 0.4192, 0.5806, 0.0449], ["O", "4e", 0.4934, 0.6584, 0.7488]]}}, "values": {"formation_energy_eV_per_atom": -2.07, "energy_above_hull_meV_per_atom": 3, "cohesive_energy_eV_per_atom": 5.69, "band_gap_eV": 0.41, "gap_is_direct": true, "least_direct_gap_eV": 0.41, "density_g_per_cm3": 7.5, "volume_Å3_per_atom": 12.1, "magnetic_order": "antiferromagnetic", "kind_of_order_is_decided_in_this_method": true, "net_moment_μB_per_formula_unit": 0.0, "formation_energy_with_spin_orbit_eV_per_atom": -2.085, "band_gap_with_spin_orbit_eV": 0.34, "dimensions_of_bonding": 3, "is_polar": false, "nearest_neighbours_Å": {"Ti–O": 1.81, "Ir–O": 1.84, "Ba–O": 2.77}, "neighbours": {"Ba": "12 O at 2.77 to 3.24 Å [BaO₁₂ anticuboctahedron; 1 more O at 3.64 Å]", "Ti1 and Ti2": "6 O at 1.81 to 2.13 Å [TiO₆ octahedron, uneven bonds, angles 75 to 104°]", "Ir1 and Ir2": "6 O at 1.84 to 2.09 Å [IrO₆ octahedron, uneven bonds, angles 81 to 100°]", "O1, O2 and O6": "1 Ir at 1.91 to 1.93 Å, 1 Ti at 1.94 to 1.96 Å (Ir–O–Ti 101 to 134°) and 2 Ba at 2.77 to 2.95 Å", "O3": "2 Ir at 1.97 Å (128° apart) and 2 Ba at 2.81 and 2.88 Å", "O4": "2 Ti at 1.93 and 1.98 Å and 1 Ir at 2.09 Å", "O5": "2 Ir at 1.84 and 1.85 Å (144° apart) and 1 Ba at 3.24 Å", "O7": "1 Ti at 1.81 Å, 1 Ir at 1.97 Å (Ti–O–Ir 133°) and 1 Ba at 2.90 Å", "O8": "1 Ir at 2.00 Å, 2 Ti at 2.02 and 2.13 Å and 1 Ba at 2.97 Å", "O9": "2 Ir at 1.99 and 2.00 Å, 1 Ti at 2.04 Å and 1 Ba at 2.93 Å"}, "shortest_distances_of_other_pairs_Å": {"Ti–Ir": 2.97, "Ti–Ti": 3.28, "Ir–Ir": 3.51, "Ba–Ir": 3.6, "Ba–Ti": 3.77}, "lowest_mixture_of_other_formulas": [{"formula": "Ba2Ir7O18", "space_group": "P-1", "share_of_atoms": 0.538, "formation_energy_eV_per_atom": -1.274, "structure_is_by_analogy": true}, {"formula": "Ba4Ti13O30", "space_group": "Cmce", "share_of_atoms": 0.402, "formation_energy_eV_per_atom": -3.389, "structure_is_from": "the Materials Project"}, {"formula": "O2", "space_group": "C2/m", "share_of_atoms": 0.034, "formation_energy_eV_per_atom": -0.028, "structure_is_from": "the Materials Project"}, {"formula": "IrO2", "space_group": "P4_2/mnm", "share_of_atoms": 0.026, "formation_energy_eV_per_atom": -0.949, "structure_is_from": "the Materials Project"}], "energy_above_that_mixture_meV_per_atom": 3}, "notes_on_the_results": {"notes": ["Through its 12 O, Ba shares faces with 1 Ba and 3 Ir, edges with 2 Ba, 3 Ti and 2 Ir, and corners with 4 Ti and 3 Ir. Through its 6 O, Ti1 shares edges with 2 Ba and 2 Ir, and corners with 4 Ba, 2 Ti (Ti–O–Ti 133°) and 2 Ir. Through its 6 O, Ti2 shares edges with 2 Ba, 1 Ti and 2 Ir, and corners with 2 Ba, 1 Ti (Ti–O–Ti 133°) and 3 Ir. Through its 6 O, Ir1 shares faces with 2 Ba, edges with 1 Ba and 1 Ti, and corners with 1 Ba, 2 Ti and 3 Ir (Ir–O–Ir 128 to 144°). Through its 6 O, Ir2 shares a face with 1 Ba, edges with 1 Ba and 2 Ti, and corners with 2 Ba, 2 Ti and 3 Ir (Ir–O–Ir 125 to 144°).", "The formation energy is relative to bcc Ba, ω-Ti (lower in r²SCAN than its usual form), fcc Ir and O₂ molecules.", "The relaxed crystal is itself among the listed phases, one built by analogy with a form of Ba₂Ti₃Nb₄O₁₈.", "Spin–orbit coupling changes the gap by at most a third, and on average narrows the direct gaps by under a third of the least one, so the bands are taken not to be inverted by it.", "Without a U, the gap in r²SCAN of a compound with moments on an open d shell can be several times too narrow.", "By the formula's charges, its Ir has four 5d electrons, and in an octahedron spin–orbit coupling usually leaves such an ion with no moment (J = 0). So the real crystal may well have no moments on Ir, and no order of them. In our tests K₂OsBr₆ and Ba₂YIrO₆ kept their moments even with the coupling, though both are really non-magnetic (Warzanowski et al., doi:10.1103/PhysRevB.108.125120, 2023; and Hammerath et al., arXiv:1707.06027, 2017).", "The two runs' gaps are 0.34 eV with the coupling and 0.42 eV without it. The gap with the coupling is given as it stands, so its difference from the ground state's own gap includes the change of PAW data. The spins' common axis was held where it started, and another may be lower in energy.", "With spin–orbit coupling, Ir's spin density can point many ways within each atom, and r²SCAN has no unique form for that. The run with it takes the locally collinear form, which follows the spin's direction at each point. The gap and Ir's spin can depend strongly on that choice, and on the code. The projected form, which is our DFT code's default and takes only the spin along one axis, tends to give narrower gaps, and the multicollinear form wider ones. None is known to be the most accurate. We haven't tested this form's energies or densities of states against another code."]}, "run_times": {"relaxation_and_ground_state": ["The learned potential PET-MAD, first guess at the structure, which DFT may not use (54 atoms): 22 s on 4 vCPUs (AMD EPYC).", "Our DFT code, r²SCAN single point, 21 runs: from 14 s (54 atoms, 36 k-points, light settings) to 2.0 min (108 atoms, 16 k-points, spin-polarised, light settings) on 16 vCPUs, summing to 20 min.", "Our DFT code, r²SCAN relaxation, 2 runs (spin-polarised): 95 s (108 atoms, 16 k-points, 6 steps) and 3.3 min (54 atoms, 72 k-points, 9 steps) on 16 vCPUs (AMD EPYC).", "Our DFT code, r²SCAN single point, 38 runs (spin-polarised, light settings): from 91 s (54 atoms, 36 k-points) to 17 min (108 atoms, 16 k-points) on 16 vCPUs, summing to 3.9 h.", "Our DFT code, r²SCAN single point with band energies, 3 runs (108 atoms, 36 k-points, spin-polarised): from 2.6 min (bands at 15 k-points) to 4.0 min (bands at 45 k-points) on 16 vCPUs (AMD EPYC), summing to 10 min.", "Our DFT code, r²SCAN single point with band energies (108 atoms, 12 k-points, bands at 16 k-points, spin-polarised): 75 s on 16 vCPUs (Intel Xeon).", "Our DFT code, r²SCAN+SOC single point with band energies (108 atoms, 12 k-points, bands at 16 k-points, with a search for the band edges over many further k-points): 21 min on 16 vCPUs (Intel Xeon).", "Together these used 78 vCPU-hours."]}}